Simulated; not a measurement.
{"formula": "SmPtP", "space_group": "P-6m2", "property": "phonon-limited electrical resistivity", "method": {"name": "Harmonic phonons and their coupling to the electrons by linear response in r²SCAN, without spin–orbit coupling, and then the Boltzmann equation, whose result our own script scales to the converged plasma energy", "program": "our DFT code", "known_error": "In our tests it gave 0.35 to 1.6 times the measured resistivities of 37 compounds, and typically 0.85 times, but no crystal in those tests has 4f moments."}, "notes": ["The mesh of phonons stands for a supercell 12 Å wide. The electrons' smearing of 0.4 eV, with which the phonons were calculated, can hide a weak charge-density wave. For the sums over the Fermi surface, the phonons and their coupling were interpolated onto a much denser mesh.", "The resistivity that is given without an axis is the inverse of the conductivity's mean over directions, the mean free path is a mean too, and the plasma energy a root mean square.", "The 4f moments of Sm, which would scatter the carriers too, are left out. Spin–orbit coupling is left out, which may matter with Pt.", "In our tests on 20 superconductors, λ in r²SCAN was typically 1.5 times the value inferred from experiment.", "The remaining notes are on the crystal's structure and ground state.", "Sm is calculated as trivalent, with its 4f electrons held in the core, so their moment and levels are left out. Its PAW file is pslibrary's, regenerated with an added f projector that was set by agreement with VASP.", "The ground state's values with spin–orbit coupling are our DFT code's without it, plus the changes that VASP finds in r²SCAN, since our DFT code can't add it with our PAW files that hold 4f electrons in the core."], "caution": "Some of these results are doubtful; see the notes after them.", "values": {"resistivity_300K_microohm_cm": 36, "resistivity_by_axis_300K_microohm_cm": {"a": 39, "c": 31}, "resistivity_rise_300K_percent_per_K": 0.36, "resistivity_77K_microohm_cm": 6.1, "resistivity_of_8nm_wire_along_best_of_three_axes_300K_microohm_cm": 42, "current_weighted_mean_free_path_300K_nm": 6.0, "drude_lifetime_300K_fs": 9.1, "electronic_thermal_conductivity_by_wiedemann_franz_300K_W_per_m_K": 20, "plasma_energy_eV": 3.9, "plasma_energy_by_axis_eV": {"a": 4.0, "c": 3.7}, "root_mean_square_fermi_speed_1e6_m_per_s": 0.51, "states_of_both_spins_at_fermi_level_per_eV_per_atom": 0.44, "electron_phonon_coupling_lambda": 0.43, "transport_electron_phonon_coupling": 0.48, "phonon_energy_below_which_half_of_the_transport_coupling_lies_meV": 13, "phonon_energy_below_which_half_of_the_resistivity_at_77K_lies_meV": 12}, "structure": {"cell": {"a": 4.141, "c": 3.998}, "sites": [["Sm", "1a", 0, 0, 0], ["Pt", "1d", "1/3", "2/3", 0.5], ["P", "1f", "2/3", "1/3", 0.5]], "relaxed_in": "r²SCAN", "starting_structure": "a calculated one from the Materials Project"}, "ground_state": {"method": "r²SCAN", "program": "our DFT code", "energy_above_hull_meV_per_atom": 0, "magnetic_order_without_4f_moments": "none"}, "notes_on_the_results": {"notes": ["In μΩ cm, the resistivity is 1207 times the transport coupling, λ_tr, over the square of the plasma energy in eV, times 0.96 for how fully 300 K excites the phonons, and times 0.97 for the rest: the current favours the states that scatter least, and the bands change within kT of the Fermi level. The rise with temperature and the value at 77 K are by Ziman's formula, which at 77 K lay 10 to 80% above the full Boltzmann equation in our tests.", "The wire is a square one along c, the best of three directions at right angles, whose walls scatter every electron diffusely. Wires in other directions may differ: in our two tests on cubic metals, they gave up to 7% more in NiAl, and about twice as much in ReO₃.", "The mean free path isn't scaled to the converged plasma energy, and its convergence with the mesh for the Fermi surface wasn't checked. With an eighth of the points on the mesh for the Fermi surface, the resistivity comes out within 1%, and the wire's differs by under 1%. The full mesh's density of states is within 3% of the converged one. The phonons' own mesh wasn't refined. The phonons were calculated directly at none of the wavevectors that would double the primitive cell, so an instability there could be missed."]}, "run_times": {"this_property": ["Our DFT code, r²SCAN single point (3 atoms, 6×6×6 k-mesh): 12 s on 4 vCPUs (Intel Xeon).", "Our DFT code, r²SCAN relaxation (3 atoms, 810 k-points, 3 steps): 13 s on 4 vCPUs (Intel Xeon).", "Our DFT code, r²SCAN relaxation (3 atoms, 4,352 k-points, 3 steps): 9 s on 16 vCPUs (Intel Xeon).", "Our DFT code, r²SCAN DFPT electron–phonon coupling with its ground state, Boltzmann resistivity and Eliashberg equations (3 atoms, 9×9×9 k-mesh, 3×3×3 q-mesh, 24×24×24 fine k- and q-mesh): 7.1 min on 16 vCPUs (Intel Xeon).", "Together these used 2.0 vCPU-hours."]}}